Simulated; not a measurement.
{"what": "Modifying a surface, as before an etch: added F, on Ru(0001), with a quarter layer of O in hcp hollows (2×2)", "coverage": "4 F atoms in the cell, which is 4.0 per nm², or 1/4 for each (1×1) cell of the unreconstructed face", "series": "The coverage changes, through 4, 8, 12, 16 and 24 in the cell.", "method": "Plane-wave PAW DFT in our DFT code, with a smooth cutoff centred on 570 eV, a shifted 3×3 mesh, a dipole correction, and Gaussian smearing of 0.2 eV, extrapolated to zero. Slabs and gases were relaxed in r²SCAN+rVV10. RPBE and rev-vdW-DF2 are single points on the r²SCAN+rVV10 structures and lattice, and of those only rev-vdW-DF2 has dispersion. The cell keeps the untreated lattice, so a modified layer can be strained. Energies have no zero-point, thermal or spin–orbit terms, and none is a barrier. Each slab's energy had a search for lower electronic states, spin-polarised ones included. Each gas is the lowest of a few shapes, in each functional's own lowest spin, which needn't be the measured ground state.", "starting_surface": "Ru₆₄O₄, over 100.8 Å². The slab was cut from the bulk crystal, with 4 atomic layers. The lowest 2 are held at the bulk's places.", "search": "Basin hopping with short anneals, on the learned potentials PET-MAD-XS and PET-MAD-S (1.6), which have no spin, tried 7,410 structures, with the added atoms on the surface, in its bonds and beneath it. The lowest structures with other added elements were also tried here, first on a learned potential. The surface's own atoms could move, but none was added or lost. A structure didn't count if a molecule had come off, if two like added atoms had bonded, if one lay among the held atoms, or if it stood over 6 Å above the starting top. DFT calculated 16 of them and relaxed 11, with PET-MAD-S choosing the optimiser's steps. DFT ranked them without spin, apart from the few that had a search for lower states. The lowest in this cell needn't be the real surface's form, nor one that it can reach.", "known_errors": "This kind's check against measurements passed for structures, and missed for energies and levels. In r²SCAN+rVV10, 25 bond lengths of adatoms on metals, Si and Ge were off by a mean 1.3% (0.03 Å), and the commonest site was right in all 30 layers, though for I on Ni(100) the lowest structure was a rebuilt one, and not the measured overlayer. It overbound H, O, Cl and I on metals by a mean 12% of the bond to the free atom (0.41 eV in 14 cases, against a mark of 8%), and by 28% in the four with a halogen. On those 14, rev-vdW-DF2 erred by 12% and RPBE by 5%. They take the lowest calculated coverage, which can be below the measured one. In r²SCAN+rVV10, eight changes of a work function, ionisation energy or electron affinity were off by a mean 38% (0.51 eV, against a mark of 25%), and 11 of 12 measured signs were right. The largest error was 87% (2.6 eV), for O on diamond, where the search found a rebuilt layer that the real surface needn't have. Against nine measured enthalpies of reactions among main-group gases, the bare electronic energies were off by a mean 2% (0.16 eV) in r²SCAN+rVV10, 8% in RPBE, 5% in rev-vdW-DF2 and 2% in HSE06. Against four of tungsten's fluorides, which also lack spin–orbit coupling, r²SCAN+rVV10 overbound by a mean 7% (0.9 eV). Removal energies haven't been checked against measurements, and aren't etch rates. They can jump by several eV between coverages, with how well the hole heals. Of about 1,600 whose remaining atoms another calculation also reached, a fifth were over 10% lower with the rest in its lowest known form. RPBE's removal energies can be far below the others'. In one test each on Si, TiN and HfO₂, relaxing the slabs in RPBE at its own volume raised them by 1, 5 and 19% (up to 0.65 eV), which closed under a fifth of that difference. A second search, twice as hard and from another seed, ended over 0.05 eV a cell above or below the first in 3 of 78 plain overlayers, and in 33 of 76 rebuilt layers. Those 33 differed by a median 3% of the mean reaction energy (0.04 eV), and four by over 10%. On the same structures and one k-point, VASP differed from our DFT code by a mean 0.7% in both 173 reaction energies (0.01 eV) and 100 removal energies (0.03 eV).", "lowest_structure_in_r²SCAN+rVV10": "The added atoms lie on the surface, and break none of its back bonds.", "reaction_energies_eV (negative is downhill)": [{"reaction": "1/2 F₂(g) → F(surface)", "mean_from_the_starting_surface": {"r²SCAN+rVV10": -3.18, "RPBE": -2.65, "rev-vdW-DF2": -2.97}, "methods_on_its_sign": "they agree"}, {"reaction": "F(g) → F(surface)", "mean_from_the_starting_surface": {"r²SCAN+rVV10": -4.04, "RPBE": -3.63, "rev-vdW-DF2": -4.15}, "methods_on_its_sign": "they agree"}, {"reaction": "HF(g) → F(surface) + 1/2 H₂(g)", "mean_from_the_starting_surface": {"r²SCAN+rVV10": -0.37, "RPBE": 0.04, "rev-vdW-DF2": -0.26}, "methods_on_its_sign": "they disagree, though the two with dispersion agree"}], "taking_off_an_atom": {"about": "The energy to take one atom of the surface into the gas, alone or with ligands from within 5 Å. PET-MAD-S ranked up to 12 unlike atoms that have enough within that reach, mostly with only their own and the nearest others, and DFT relaxed what the easiest of those left behind. That had no further search, so each value is an upper bound on its reaction's energy in this cell. A lone atom was taken from a modified site. Bonds and moves are net changes, since a like atom can drop into the hole. Only these products were tried.", "from_this_surface": [{"leaves_as": "RuF(g)", "its_unpaired_electrons_in_r²SCAN+rVV10": 3, "energy_eV": {"r²SCAN+rVV10": 7.44, "RPBE": 6.06, "rev-vdW-DF2": 7.6}, "methods_on_the_sign": "they agree", "bonds_cut": {"Ru–Ru": 9}, "its_ligands": "It had 1 of its 1 ligand already.", "atoms_tried": 2, "largest_move_of_the_rest_Å": 0.04}, {"leaves_as": "RuO₂F₂(g)", "its_unpaired_electrons_in_r²SCAN+rVV10": 0, "energy_eV": {"r²SCAN+rVV10": 8.81, "RPBE": 6.01, "rev-vdW-DF2": 8.04}, "methods_on_the_sign": "they agree", "bonds_cut": {"Ru–O": 5, "Ru–F": 2, "Ru–Ru": 9}, "net_bonds_gained_by_the_rest": {"Ru–F": 1}, "its_ligands": "It had 1 of its 4 ligands, and took 3 from other atoms.", "atoms_tried": 1, "largest_move_of_the_rest_Å": 3.05}], "from_the_starting_surface": [{"leaves_as": "Ru(g)", "its_unpaired_electrons_in_r²SCAN+rVV10": 4, "energy_eV": {"r²SCAN+rVV10": 7.67, "RPBE": 6.69, "rev-vdW-DF2": 8.07}, "methods_on_the_sign": "they agree", "bonds_cut": {"Ru–Ru": 9}, "atoms_tried": 2, "largest_move_of_the_rest_Å": 0.06}]}, "the_modified_layer": {"about": "All in r²SCAN+rVV10, as means over each group. For the surface's own atoms, two numbers are the values before and after the modification. Bonds are judged by distance. A back bond joins two of the starting surface's atoms, other than H and terminal groups, and counts as broken once it's 25% longer or another atom has gone into it. ICOHP (more negative for a stronger covalent bond, and not a bond energy) and the bond order ICOBI come from our DFT code's own, still provisional projection, and compare only between bonds of the same elements. Bader's charges are left out where their basins are in doubt. Löwdin's depend on the projection, and show only trends.", "added_atoms": [{"atoms": "4 F, bonded to 1 Ru", "height_over_those_Å": 1.91, "Bader_charge_e": -0.6, "Löwdin_charge_e": -0.49, "F–Ru": {"length_Å": 1.912, "ICOHP_eV": -3.88, "ICOBI": 0.44}}], "lowest_and_highest_added_atom_over_the_starting_top_Å": [0.73, 0.73], "mean_distance_to_the_nearest_like_added_atom_Å": {"F": 5.39}, "the_surface's_atoms": [{"atoms": "4 Ru, bonded to 1 F of the added atoms", "rise_Å": 0.04, "Bader_charge_e": [-0.01, 0.37], "change_of_Löwdin_charge_e": 0.29, "back_bonds_an_atom": {"before": 9.0, "kept": 9.0}, "kept_back_bonds": {"to": "Ru", "length_Å": [2.65, 2.656], "ICOHP_eV": [-1.54, -1.49], "ICOBI": [0.349, 0.329]}}], "broken_back_bonds_in_the_cell": 0}, "levels_eV": {"work_function_before_and_after": {"r²SCAN+rVV10": [5.29, 6.78], "RPBE": [5.0, 6.41], "rev-vdW-DF2": [5.44, 6.82]}, "its_change": {"r²SCAN+rVV10": 1.49, "RPBE": 1.41, "rev-vdW-DF2": 1.37}}, "other_structures": {"others_that_r²SCAN+rVV10_relaxed_to_within_0.01_to_0.2_eV_a_cell": 3, "some_with_other_sites_or_bonds (which needn't be the next lowest)": [{"r²SCAN+rVV10_energy_above_this_one_eV_a_cell": 0.03, "added_atoms": "3 F bonded to 1 Ru; 1 F bonded to 3 Ru, in an fcc hollow. Broken bonds of the surface's own: 0."}]}, "structure": {"about": "Relaxed in r²SCAN+rVV10, in Cartesian Å, and without its 32 deepest atoms.", "cell": [[10.788, 0.0, 0.0], [-5.394, 9.343, 0.0], [0.0, 0.0, 27.0]], "added": ["F 5.39 7.79 10.23", "F 8.09 3.11 10.23", "F 0.00 7.79 10.23", "F 2.70 3.11 10.23"], "others": ["O -2.70 6.23 9.45", "O 0.00 1.56 9.45", "O 2.69 6.23 9.45", "O 5.39 1.56 9.45", "Ru -1.27 5.40 8.35", "Ru 1.43 0.73 8.35", "Ru 0.00 3.21 8.35", "Ru 4.13 5.40 8.35", "Ru -2.70 7.89 8.35", "Ru 6.82 0.73 8.35", "Ru 5.39 3.21 8.35", "Ru 2.69 7.89 8.35", "Ru 3.96 0.73 8.35", "Ru 1.26 5.40 8.35", "Ru 9.35 0.73 8.35", "Ru 6.65 5.40 8.35", "Ru 2.69 3.12 8.32", "Ru 0.00 7.79 8.32", "Ru 8.09 3.12 8.32", "Ru 5.39 7.79 8.32", "Ru -1.34 3.90 6.28", "Ru -4.04 8.57 6.28", "Ru 1.34 3.90 6.28", "Ru -1.36 8.57 6.28", "Ru 4.05 3.90 6.28", "Ru 6.73 3.90 6.28", "Ru 4.03 8.57 6.28", "Ru 2.70 1.55 6.28", "Ru 0.00 6.22 6.28", "Ru 1.36 8.57 6.28", "Ru 8.09 1.55 6.28", "Ru 5.39 6.22 6.28", "Ru 0.00 1.56 6.21", "Ru -2.70 6.23 6.21", "Ru 5.39 1.56 6.21", "Ru 2.69 6.23 6.21"]}, "run_times": ["r²SCAN+rVV10 relaxation of the starting surface in our DFT code, with other functionals' single points (68 atoms): 2,077 s on 16 vCPUs (AMD EPYC).", "r²SCAN+rVV10 relaxations of a gas in our DFT code, with other functionals' single points, 7 runs (1 to 5 atoms): 29 to 2,480 s each on 8 vCPUs (AMD EPYC, Intel Xeon).", "r²SCAN+rVV10 relaxations with the treatment undone, in our DFT code (68 atoms): 100 s on 32 vCPUs (AMD EPYC).", "r²SCAN+rVV10 relaxations of the surfaces that products leave behind, in our DFT code, with other functionals' single points, 2 runs (67 atoms): 899 to 3,077 s each on 32 vCPUs (AMD EPYC, Intel Xeon).", "basin hopping on the learned potentials PET-MAD-XS and PET-MAD-S (1.6), 2 runs (72 atoms): 716 to 886 s each on 16 vCPUs (AMD EPYC).", "r²SCAN+rVV10 relaxations of a coverage's candidates in our DFT code, with other functionals' single points (72 atoms): 2,538 s on 32 vCPUs (AMD EPYC).", "relaxations with a learned potential, and not DFT (72 atoms): 1 s on one shared H100.", "a look for atoms to remove, on the learned potential PET-MAD-S (1.6): 27 s on 32 vCPUs (AMD EPYC 9755)."]}